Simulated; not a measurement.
{"material": "amorphous Zr₀.₆Ta₀.₄O₂.₂ on GaN", "family": "amorphous insulators on GaN and silicon carbide", "design": {"channel": "GaN", "host": "Zr", "guest": "Ta", "share": 0.4, "nitrogen": 0}, "what": "one cell of amorphous Zr₀.₆Ta₀.₄O₂.₂", "formula": "Ta12Zr18O66", "method": "Quenched from the melt with the learned potential PET-MAD, which also gave the vibrations, and relaxed with its cell in r²SCAN (our DFT code). The gap with vibrations is from one snapshot, so its difference from the gap at rest is noisy. A gap is at Γ. It passes over one filled level for every 20 anions, and up to as many empty ones that are spread over fewer than ten atoms. The optical permittivity is from r²SCAN in VASP.", "check_against_measurements": {"summary": "Barriers for holes were compared with 18 photoemission values from three groups, mostly of simple oxides on GaN. A change of insulator within one group's values was 0.63 eV off, against 1.03 eV for predicting no change, but among the metal oxides alone it was hardly better than predicting no change. Barriers for electrons failed the same check (1.6 eV off, no better than no change), and oxynitrides, the interface's own dipole and the other properties are unchecked.", "properties": {"barrier for holes": {"bar": "missed, with an error in a change of 0.63 eV, where 0.5 was allowed and predicting no change gives 1.03", "least_change_taken_as_resolved": "0.65 eV"}}, "failed": {"barrier for electrons": "an error in a change of 1.63 eV, against a bar of 0.50 and 1.60 for predicting no change"}}, "known_limit": "Against 12 measured cases on GaN and SiC, ten of this method's conduction edges were within about 0.8 eV, as often high as low. MgO's was about 3 eV too low, and that of an oxide of Al and Ti 1.5 eV too high. So a change in the barrier for electrons between insulators was no better than predicting none.", "caveats": ["By our own rule, a cell is partly crystallised if its cations' strongest Bragg peak is over half a perfect crystal's. Glassy ones have 0.15 to 0.4 of it, and some lie between.", "The hybrid's gaps of these glasses can miss those of real films by about 2 eV either way. Silica's is 9.9 eV against a measured 8.9 (Afanas'ev and Stesmans, 2000), and MgO's barriers on GaN are 2.3 eV for holes and 0.1 for electrons, against a measured 1.2 and 2.8 (Supardan and colleagues, 2019)."], "quench_ps": 13.8, "partly_crystallised": false, "density_g_cm3": 6.116, "optical_permittivity_zz": 4.299, "gap_ev": {"r2scan": 4.052, "hse06": 5.104, "dielectric_dependent_pbe0": 5.711, "dielectric_dependent_pbe0_with_vibrations": 5.198}, "cations": {"Ta": {"anions_around": 5.75, "median_bond_angstrom": 1.972}, "Zr": {"anions_around": 6.333, "median_bond_angstrom": 2.12}}, "largest_force_left_ev_angstrom": 0.055, "structure_from_learned_potential": {"lattice_angstrom": [[10.967, 0.0, 0.0], [0.0, 10.967, 0.0], [0.0, 0.0, 10.967]], "sites_fractional": [["O", 0.2198, 0.2296, 0.5684], ["O", 0.5413, 0.6777, 0.9091], ["Ta", 0.1794, 0.8905, 0.1903], ["Ta", 0.5122, 0.4133, 0.1971], ["O", 0.6805, 0.4458, 0.5807], ["O", 0.2235, 0.4936, 0.9984], ["O", 0.5393, 0.863, 0.7319], ["O", 0.7238, 0.9915, 0.8266], ["Zr", 0.3815, 0.9182, 0.8323], ["Ta", 0.8634, 0.1126, 0.453], ["O", 0.3988, 0.9062, 0.5047], ["Zr", 0.5466, 0.996, 0.5923], ["O", 0.0508, 0.5583, 0.1543], ["Ta", 0.8441, 0.4496, 0.5337], ["O", 0.8117, 0.5864, 0.1098], ["O", 0.7593, 0.773, 0.6813], ["Zr", 0.1032, 0.5169, 0.6048], ["O", 0.5909, 0.1354, 0.9762], ["O", 0.8366, 0.5311, 0.3719], ["O", 0.3753, 0.4818, 0.2603], ["Zr", 0.1574, 0.0994, 0.9263], ["O", 0.5766, 0.2488, 0.6969], ["O", 0.6207, 0.8772, 0.4596], ["Zr", 0.1662, 0.6702, 0.999], ["Zr", 0.947, 0.0738, 0.1448], ["O", 0.646, 0.782, 0.1065], ["Ta", 0.6939, 0.9114, 0.9755], ["O", 0.4775, 0.1399, 0.4891], ["O", 0.3426, 0.0719, 0.9429], ["O", 0.7848, 0.7697, 0.9285], ["O", 0.0178, 0.1717, 0.4204], ["O", 0.9721, 0.1271, 0.9514], ["Ta", 0.1539, 0.2909, 0.4213], ["Zr", 0.8844, 0.6842, 0.7862], ["Zr", 0.8434, 0.9719, 0.6932], ["O", 0.0548, 0.6832, 0.3448], ["O", 0.8314, 0.7766, 0.2858], ["Zr", 0.4552, 0.0885, 0.0939], ["O", 0.9999, 0.3903, 0.928], ["O", 0.5849, 0.3648, 0.3408], ["Zr", 0.2153, 0.563, 0.3011], ["Zr", 0.0666, 0.3708, 0.1004], ["Ta", 0.9052, 0.63, 0.2519], ["Zr", 0.6721, 0.885, 0.2818], ["O", 0.6283, 0.4226, 0.016], ["O", 0.2508, 0.1618, 0.3528], ["O", 0.9538, 0.2492, 0.1738], ["O", 0.7961, 0.9817, 0.0871], ["O", 0.5734, 0.0131, 0.2093], ["O", 0.5253, 0.655, 0.569], ["O", 0.3085, 0.7765, 0.719], ["O", 0.5125, 0.9127, 0.9796], ["O", 0.8041, 0.0614, 0.3068], ["O", 0.1475, 0.9424, 0.5828], ["Zr", 0.0543, 0.8497, 0.437], ["Ta", 0.1472, 0.8177, 0.7094], ["O", 0.3108, 0.6734, 0.4203], ["O", 0.2659, 0.7069, 0.1772], ["Zr", 0.2906, 0.0698, 0.5078], ["O", 0.0714, 0.8017, 0.0821], ["O", 0.5091, 0.7682, 0.2871], ["O", 0.2072, 0.4707, 0.7412], ["O", 0.7785, 0.28, 0.8532], ["O", 0.1825, 0.9379, 0.8361], ["O", 0.0766, 0.6751, 0.8292], ["O", 0.9285, 0.1286, 0.6927], ["O", 0.4095, 0.3426, 0.8684], ["O", 0.7141, 0.084, 0.565], ["O", 0.9665, 0.8562, 0.7539], ["O", 0.7327, 0.57, 0.8316], ["O", 0.1035, 0.707, 0.5763], ["O", 0.1987, 0.2655, 0.0232], ["O", 0.9058, 0.9471, 0.5098], ["O", 0.3467, 0.93, 0.1506], ["O", 0.5321, 0.5853, 0.1259], ["Ta", 0.94, 0.2669, 0.8152], ["Zr", 0.6039, 0.6905, 0.7286], ["O", 0.3168, 0.7646, 0.9583], ["O", 0.449, 0.2681, 0.1373], ["O", 0.9097, 0.5894, 0.6198], ["Zr", 0.4475, 0.7629, 0.0971], ["O", 0.134, 0.0408, 0.1061], ["Zr", 0.6111, 0.2743, 0.5236], ["Ta", 0.6699, 0.5968, 0.005], ["O", 0.0108, 0.4048, 0.4737], ["Ta", 0.2455, 0.3688, 0.8756], ["O", 0.3851, 0.0381, 0.6897], ["O", 0.2142, 0.8994, 0.3627], ["O", 0.942, 0.3803, 0.6826], ["O", 0.1425, 0.2368, 0.8026], ["Ta", 0.4519, 0.7544, 0.4494], ["O", 0.2206, 0.4629, 0.4735], ["O", 0.7969, 0.2782, 0.4749], ["O", 0.1612, 0.3813, 0.2656], ["Zr", 0.5947, 0.2823, 0.8783], ["O", 0.0166, 0.9423, 0.2715]]}, "structure_after_r2scan": {"lattice_angstrom": [[11.04, -0.216, 0.227], [-0.216, 10.693, 0.306], [0.227, 0.306, 11.217]], "sites_fractional": [["O", 0.2103, 0.2068, 0.5904], ["O", 0.5247, 0.6669, 0.9168], ["Ta", 0.1848, 0.8749, 0.2073], ["Ta", 0.4788, 0.4054, 0.193], ["O", 0.6891, 0.4794, 0.5234], ["O", 0.2367, 0.5072, 0.9888], ["O", 0.5412, 0.8598, 0.7279], ["O", 0.7407, 0.9912, 0.832], ["Zr", 0.3822, 0.9154, 0.8265], ["Ta", 0.8436, 0.1057, 0.4372], ["O", 0.3985, 0.8975, 0.5063], ["Zr", 0.5545, 0.9879, 0.5819], ["O", 0.0724, 0.5501, 0.1504], ["Ta", 0.8516, 0.4627, 0.4855], ["O", 0.8176, 0.5946, 0.0927], ["O", 0.7433, 0.7304, 0.6728], ["Zr", 0.0942, 0.517, 0.6279], ["O", 0.5748, 0.1648, 0.9404], ["O", 0.8875, 0.5251, 0.3308], ["O", 0.3171, 0.4477, 0.218], ["Zr", 0.1677, 0.1057, 0.9246], ["O", 0.5942, 0.2956, 0.6817], ["O", 0.6203, 0.882, 0.4425], ["Zr", 0.155, 0.6699, 0.002], ["Zr", 0.9595, 0.0509, 0.1422], ["O", 0.6427, 0.7619, 0.0987], ["Ta", 0.698, 0.9026, 0.9762], ["O", 0.4931, 0.144, 0.4867], ["O", 0.3459, 0.065, 0.9323], ["O", 0.7632, 0.7501, 0.911], ["O", 0.0002, 0.1686, 0.4327], ["O", 0.986, 0.1281, 0.9617], ["Ta", 0.1375, 0.2834, 0.4553], ["Zr", 0.8658, 0.6536, 0.7707], ["Zr", 0.8653, 0.9998, 0.7004], ["O", 0.072, 0.7035, 0.3342], ["O", 0.8232, 0.7664, 0.2761], ["Zr", 0.465, 0.0843, 0.068], ["O", 0.0041, 0.377, 0.9858], ["O", 0.538, 0.3924, 0.3436], ["Zr", 0.2005, 0.5594, 0.3132], ["Zr", 0.1079, 0.3556, 0.1262], ["Ta", 0.9255, 0.6552, 0.2032], ["Zr", 0.679, 0.8771, 0.264], ["O", 0.6111, 0.4184, 0.042], ["O", 0.2469, 0.1815, 0.3728], ["O", 0.9896, 0.2195, 0.1864], ["O", 0.8206, 0.9452, 0.0768], ["O", 0.6067, 0.9924, 0.1402], ["O", 0.5093, 0.6517, 0.575], ["O", 0.2985, 0.7747, 0.7318], ["O", 0.5149, 0.9068, 0.9637], ["O", 0.7985, 0.0452, 0.294], ["O", 0.1469, 0.9455, 0.5826], ["Zr", 0.0562, 0.8532, 0.45], ["Ta", 0.1393, 0.818, 0.7206], ["O", 0.3207, 0.6594, 0.4092], ["O", 0.261, 0.708, 0.1787], ["Zr", 0.298, 0.0695, 0.5131], ["O", 0.0411, 0.7783, 0.1079], ["O", 0.5107, 0.7731, 0.2808], ["O", 0.228, 0.4969, 0.7407], ["O", 0.7903, 0.2909, 0.871], ["O", 0.1736, 0.9526, 0.8225], ["O", 0.0687, 0.6826, 0.8433], ["O", 0.947, 0.156, 0.7274], ["O", 0.4311, 0.3836, 0.8545], ["O", 0.7296, 0.0712, 0.5806], ["O", 0.9504, 0.8389, 0.7372], ["O", 0.7013, 0.5394, 0.8383], ["O", 0.1072, 0.7082, 0.5848], ["O", 0.23, 0.2654, 0.0205], ["O", 0.9064, 0.9519, 0.5127], ["O", 0.352, 0.9305, 0.1575], ["O", 0.5079, 0.5835, 0.1326], ["Ta", 0.9545, 0.2908, 0.851], ["Zr", 0.5826, 0.6763, 0.7338], ["O", 0.303, 0.7821, 0.9678], ["O", 0.4532, 0.2383, 0.158], ["O", 0.907, 0.5879, 0.5863], ["Zr", 0.4405, 0.7648, 0.0964], ["O", 0.1408, 0.0094, 0.0934], ["Zr", 0.5988, 0.3084, 0.5075], ["Ta", 0.6546, 0.5966, 0.0109], ["O", 0.9907, 0.3731, 0.5434], ["Ta", 0.2668, 0.3917, 0.8717], ["O", 0.3958, 0.037, 0.6794], ["O", 0.221, 0.9112, 0.366], ["O", 0.9666, 0.4579, 0.7659], ["O", 0.1502, 0.2647, 0.8146], ["Ta", 0.4551, 0.7515, 0.446], ["O", 0.2016, 0.4576, 0.4889], ["O", 0.7769, 0.2773, 0.4495], ["O", 0.1066, 0.3861, 0.3092], ["Zr", 0.6121, 0.324, 0.8584], ["O", 0.0238, 0.9387, 0.2817]]}, "run_times": ["r²SCAN and HSE06 on the channel's crystal in our DFT code (4 atoms): 11 s on 16 vCPUs (Intel Xeon).", "melt, quench and vibrations of the glass with PET-MAD, 6 runs (96 atoms): 2,016 to 2,925 s each on 4 vCPUs (AMD EPYC).", "r²SCAN relaxation of the glass in our DFT code, 6 runs (96 atoms): 234 to 653 s each on 16 vCPUs (AMD EPYC, Intel Xeon).", "levels of the glass in our DFT code, once with HSE06 and twice with dielectric-dependent PBE0, 6 runs (96 atoms): 194 to 673 s each on 16 vCPUs (AMD EPYC, Intel Xeon).", "melt and quench of the insulator on the channel with PET-MAD, 10 runs (273 atoms): 609 to 1,527 s each on 16 vCPUs (AMD EPYC, Intel Xeon).", "r²SCAN relaxation of the stack in our DFT code, 10 runs (363 atoms): 343 to 1,102 s each on 16 vCPUs (AMD EPYC, Intel Xeon)."]}